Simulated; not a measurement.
{"what": "The passage of one Na atom through graphene with a single C vacancy.", "series": ["Metals through graphene with a single C vacancy (the metal changes)", "Na through graphene with a single C vacancy, under biaxial tension (the strain changes)", "Na through openings in graphene (the opening changes)"], "method": "Plane-wave PAW DFT in our DFT code, with a smooth cutoff about 390 eV, Gaussian smearing of 0.05 eV, a dipole correction and a search for lower electronic states at each minimum and top. Structures, and every value that names no other method, are from r²SCAN+rVV10 on a shifted 2×2 k-mesh, at its own lattice constant. The values of HSE06+rVV10, rev-vdW-DF2, RPBE are single points at those structures, and not their own minima or saddles. HSE06's rVV10 has our DFT code's own fitted damping. RPBE has no dispersion. Each value under energies includes the change that r²SCAN+rVV10 gave on a shifted 4×4 k-mesh. The periodic cell is neutral, with one guest, and the sheet free-standing, with no substrate, metal film or field. Energies are static, with no zero-point or thermal terms, and with collinear spin and no spin–orbit coupling.", "search": "The learned potential PET-MAD-S 1.6 proposed the structures: it dropped the atom on up to ten spots of each face (or of one, where they're alike) and put it at 16 random places in the sheet, all within 2.3 Å of the defect's middle, and relaxed 15 ways through, of which 1 had its minima relaxed in DFT. The minima and tops given here were then relaxed in r²SCAN+rVV10, with every atom free and the cell fixed, the tops by a climbing elastic band. The atom was also dropped into the widest channel in r²SCAN+rVV10 itself. The path is the lowest over all those hops, which may be joined through copies by symmetry. Hops that looked far lower than the highest weren't climbed. No path was tried on which the atom stays behind in place of one of the sheet's, so a lower route may exist.", "lab_check": "The barriers are unchecked, as we found no measured one for a metal's passage through a known opening. Against related measurements, mostly on supported sheets or bulk crystals, r²SCAN+rVV10 missed two of our marks. Taking a top under the free atom's energy plus 0.3 eV as passable, it gave 4 of 5 reported outcomes (3 of them inferred with DFT's help), but not the only one that was blocked, Au at bilayer silica. For K on graphene it gave a binding 46% (0.46 eV) stronger, and a height just over 7% lower, than those on graphite, against marks of 25% and 7%. It met our marks on 6 bond lengths in graphene's holes (1.2% off on average; 4 are EXAFS fits of N-doped carbon powders) and on adatoms' sites and magnetism (5 of 6 right, but not Co's site).", "known_errors": "The search can miss a lower path or minimum. A second one, with other random starts and twice the effort, moved 5 of 58 random cases' barriers by over 0.1 eV: one down by 0.4 eV (53%), and four up by 8 to 14%. Another learned potential led DFT to a barrier over 0.1 eV lower in 2 of 27 (by 4 to 5%), and to such a deeper minimum in 1 of 28 (by 7% of its binding). Cells about twice as large moved 10 barriers by 0.05 eV on average (1.5% of their mean, but 45% of the smallest), and their binding energies by up to 7%, though the cases that depend most on the k-mesh weren't among them. In 4 cases VASP, on the same structures, differed by up to 0.02 eV in the barrier (at most 8%) and up to 0.13 eV in the binding energy (29% of that one).", "definitions": "A minimum counts if the guest has pulled none of the sheet's atoms from its place and lies within 3.1 Å of the defect's axis, or else only where no other was found. A landing is the lowest such one that an atom dropped from that side relaxed into, which can lie within the sheet, or at which the proposed paths stopped at over 0.5 Å from the middle on that side, if the way from there has the same top. A barrier is the path's top over that landing, so it leaves out the energy to get away again afterwards. The binding energy is the free atom's and the empty sheet's, less that of the deepest minimum that counts, which needn't lie on the path. A height is over the sheet's middle plane, as that lies about the atom. The solid metal is bcc Na.", "empty_sheet": {"cell": "C71", "unstrained_lattice_constant_A": 2.455, "faces_are_alike": true, "widest_straight_channel_radius_to_the_nuclei_A": 1.4, "buckling_A": 0.01, "cell_moment_muB": {"r²SCAN+rVV10": 2.0, "HSE06+rVV10": 2.0, "rev-vdW-DF2": 1.86, "RPBE": 1.96}, "work_function_of_the_upper_face_eV": 4.51, "about": "This is the lowest form that was found from starts near the plain cut. One whose atoms have hopped to other sites could be lower.", "largest_move_as_the_opening_relaxed_A": 0.2}, "free_atom_moment_muB": {"r²SCAN+rVV10": 1.0, "HSE06+rVV10": 1.0, "rev-vdW-DF2": 1.0, "RPBE": 1.0}, "energies": {"barrier_from_above_eV": {"r²SCAN+rVV10": 5.64, "HSE06+rVV10": 5.94, "rev-vdW-DF2": 5.75, "RPBE": 5.79}, "binding_energy_eV": {"r²SCAN+rVV10": 2.19, "HSE06+rVV10": 2.19, "rev-vdW-DF2": 2.1, "RPBE": 1.87}, "top_over_the_free_atom_eV": {"r²SCAN+rVV10": 3.44, "HSE06+rVV10": 3.74, "rev-vdW-DF2": 3.65, "RPBE": 3.92}, "deepest_minimum_over_the_solid_metal_eV": {"r²SCAN+rVV10": -1.06}, "top_over_the_solid_metal_eV": {"r²SCAN+rVV10": 4.58}, "deepest_minimum_over_an_adatom_on_the_perfect_sheet_eV": {"r²SCAN+rVV10": -1.27, "HSE06+rVV10": -1.4, "rev-vdW-DF2": -1.39, "RPBE": -1.43}, "top_over_an_adatom_on_the_perfect_sheet_eV": {"r²SCAN+rVV10": 4.37, "HSE06+rVV10": 4.54, "rev-vdW-DF2": 4.36, "RPBE": 4.36}}, "agreement": {"barrier_from_above": "The 4 functionals span 0.30 eV (5% of r²SCAN+rVV10's value), and agree on the sign.", "binding_energy": "The 4 functionals span 0.32 eV (15% of r²SCAN+rVV10's value), and agree on the sign.", "top_over_the_free_atom": "The 4 functionals span 0.48 eV (14% of r²SCAN+rVV10's value), and agree on the sign."}, "rates": {"about": "log₁₀ of the passages a second of an atom at the upper landing, by Arrhenius's law with an assumed, and not calculated, attempt frequency of 10¹³ per second. It leaves out getting away on the far side, and the atom's leaving by easier ways.", "at_100_C": {"r²SCAN+rVV10": -63.2, "HSE06+rVV10": -67.2, "rev-vdW-DF2": -64.7, "RPBE": -65.2, "spread_in_decades": 4.1}, "at_400_C": {"r²SCAN+rVV10": -29.2, "HSE06+rVV10": -31.5, "rev-vdW-DF2": -30.0, "RPBE": -30.3, "spread_in_decades": 2.2}}, "landing_from_above": {"height_A": 2.16, "nearest_neighbours_A": {"C": [2.48, 2.54, 2.54]}, "guest_hirshfeld_moment_muB": 0.01, "guest_bader_charge_e": 0.89, "largest_move_of_a_sheet_atom_A": 0.48, "cell_moment_muB": {"r²SCAN+rVV10": 1.0, "HSE06+rVV10": 1.0, "rev-vdW-DF2": 1.0, "RPBE": 1.0}, "work_function_of_the_upper_face_eV": 3.22}, "top_of_the_path": {"height_A": 0.02, "nearest_neighbours_A": {"C": [1.94, 1.99, 2.0, 2.33, 2.37, 2.44, 2.51]}, "guest_hirshfeld_moment_muB": 0.07, "guest_bader_charge_e": 0.81, "largest_move_of_a_sheet_atom_A": 1.38, "cell_moment_muB": {"r²SCAN+rVV10": 1.0, "HSE06+rVV10": 1.0, "rev-vdW-DF2": 1.0, "RPBE": 1.0}, "work_function_of_the_upper_face_eV": 4.32, "energy_of_bending_the_sheet_alone_eV": 3.74}, "path": {"about": "From above to below, in r²SCAN+rVV10, without the finer mesh. Energies count from the landing from above, and the images' include the smearing's entropy.", "steps": [{"minimum_eV": 0.0, "height_A": 2.16, "nearest_neighbours_A": {"C": [2.48, 2.54, 2.54]}}, {"hop": "climbed", "top_eV": 5.64, "images_height_A": [2.16, 2.11, 2.13, 1.42, 0.02, -1.62, -2.04, -2.11, -2.16], "images_eV": [0.0, 0.11, 0.11, 1.92, 5.64, 1.25, 0.1, 0.04, 0.0], "images_cell_moment_muB": [1.0, 1.0, 1.0, 1.0, 1.0, 1.0, 1.0, 1.0, 1.0]}, {"minimum_eV": 0.0, "height_A": -2.16, "nearest_neighbours_A": {"C": [2.48, 2.54, 2.54]}}], "crosses_this_far_from_the_axis_A": 0.3}, "structures": {"about": "Cartesian positions in Å, from r²SCAN+rVV10, of the guest and of 24 of the sheet's atoms about its way.", "cell": [[14.728, 0.0, 0.0], [-7.364, 12.755, 0.0], [0.0, 0.0, 14.0]], "empty": ["C 1.19 -0.51 0.00", "C -1.14 1.99 0.00", "C 0.15 1.29 0.00", "C -1.18 3.46 0.00", "C 1.15 -1.98 0.00", "C 2.40 -2.75 0.00", "C 2.46 0.05 0.00", "C 3.68 -0.68 0.00", "C 1.28 2.10 0.00", "C 2.53 1.46 0.00", "C 0.02 4.21 0.00", "C 1.25 3.53 0.00", "C 3.66 -2.09 0.00", "C 3.73 2.15 0.00", "C -3.73 -0.74 0.00", "C -3.72 -2.15 0.00", "C -2.50 -2.86 0.00", "C -2.50 -0.04 0.00", "C -1.37 -0.79 0.00", "C -3.65 2.10 0.00", "C -2.43 1.38 0.00", "C 0.00 -4.21 0.00", "C -1.28 -2.15 0.00", "C -0.02 -2.79 0.00"], "landing_from_above": ["Na 0.13 0.08 2.24", "C 1.16 -0.48 -0.02", "C -1.14 1.97 0.01", "C 0.17 1.25 -0.02", "C -1.17 3.44 -0.02", "C 1.13 -1.97 0.01", "C 2.39 -2.74 -0.02", "C 2.46 0.07 -0.06", "C 3.68 -0.68 -0.06", "C 1.29 2.10 -0.06", "C 2.54 1.47 -0.08", "C 0.02 4.21 -0.05", "C 1.25 3.52 -0.06", "C 3.65 -2.09 -0.05", "C 3.74 2.16 -0.09", "C -3.73 -0.74 0.15", "C -3.73 -2.15 0.14", "C -2.50 -2.86 0.15", "C -2.50 -0.04 0.25", "C -1.38 -0.80 0.48", "C -3.65 2.10 0.05", "C -2.43 1.37 0.11", "C -0.01 -4.21 0.04", "C -1.28 -2.15 0.25", "C -0.03 -2.79 0.10"], "top_of_the_path": ["Na -0.04 0.30 0.08", "C 1.47 -0.83 -0.61", "C -1.24 2.20 0.67", "C 0.00 1.84 1.26", "C -1.25 3.60 0.43", "C 1.27 -2.18 -0.57", "C 2.48 -2.88 -0.34", "C 2.45 0.00 -0.09", "C 3.70 -0.72 -0.06", "C 1.24 2.20 0.67", "C 2.41 1.42 0.29", "C 0.00 4.30 0.39", "C 1.25 3.60 0.42", "C 3.69 -2.14 -0.18", "C 3.66 2.12 0.20", "C -3.70 -0.72 -0.08", "C -3.69 -2.14 -0.19", "C -2.48 -2.88 -0.36", "C -2.45 0.00 -0.13", "C -1.48 -0.83 -0.69", "C -3.65 2.12 0.19", "C -2.41 1.42 0.27", "C 0.00 -4.27 -0.42", "C -1.27 -2.18 -0.59", "C 0.00 -2.87 -0.59"]}, "run_times": ["relaxation with r²SCAN+rVV10 in our DFT code (2 atoms): 4 s on 8 vCPUs (AMD EPYC).", "starting structures, relaxed by the learned potential PET-MAD-S 1.6 (71 atoms): 60 s on 4 vCPUs (AMD EPYC).", "r²SCAN+rVV10 relaxations in our DFT code, with searches for lower electronic states, 18 runs (71 to 72 atoms): 126 to 320 s each on 16 vCPUs (AMD EPYC, Intel Xeon).", "a search for resting places and paths, by the learned potential PET-MAD-S 1.6 (72 atoms): 627 s on 8 vCPUs (AMD EPYC).", "r²SCAN+rVV10 climbing elastic band in our DFT code, with a search for lower electronic states at its top (72 atoms): 983 s on 16 vCPUs (AMD EPYC).", "single points in our DFT code, with searches for lower electronic states, by r²SCAN+rVV10, rev-vdW-DF2, RPBE, 4 runs (1 to 72 atoms): 38 to 555 s each on 16 vCPUs (AMD EPYC).", "HSE06+rVV10 single point in our DFT code, started from r²SCAN+rVV10's, with searches for lower electronic states, 4 runs (1 to 72 atoms): 14 to 31 s each on one H200.", "single points in our DFT code, with searches for lower electronic states, by r²SCAN+rVV10 (71 atoms): 130 s on 16 vCPUs (Intel Xeon).", "r²SCAN+rVV10 relaxation of the solid metal in our DFT code (1 atoms): 13 s on 8 vCPUs (AMD EPYC)."]}